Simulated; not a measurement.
{"formula": "Cu12Sb3AsS16", "space_group": "Amm2", "property": "plasma frequency and Fermi velocity", "method": {"name": "r²SCAN", "program": "The DFT code and BoltzTraP2 26.3.1", "known_error": "In our tests on 28 metals, its plasma frequencies missed the measured ones by 13% in the median and were mostly too high, most of all in the magnets Fe and FeSn, at 1.7 and 2.6 times the measured."}, "notes": ["BoltzTraP2 interpolated the bands from 3065 irreducible k-points. The sums over the Fermi surface are at 300 K, without spin–orbit coupling. The plasma frequency is Drude's, unscreened. All electrons are taken to have one mean free path λ, which isn't calculated. Correlations that make electrons heavier are left out.", "The remaining notes are on the crystal's structure and ground state.", "r²SCAN puts Cu's and Ag's filled d levels too high, so such a compound's gap is typically 0.6 to 1.1 eV too narrow, and can close."], "caution": "Some of these results are doubtful; see the notes after them.", "values": {"plasma_frequency_eV": 0.75, "rms_fermi_velocity_1e5_m_per_s": 2.06, "resistivity_times_mean_free_path_1e-16_ohm_m2": 196, "lowest_plasma_frequency_eV": 0.7, "highest_plasma_frequency_eV": 0.8, "resistivity_times_mean_free_path_along_best_axis_1e-16_ohm_m2": 181, "resistivity_times_mean_free_path_along_worst_axis_1e-16_ohm_m2": 210}, "structure": {"cell": {"a": 15.115, "b": 7.553, "c": 10.681}, "sites": [["Cu", "2a", 0, 0, 0.0002], ["Cu", "2b", 0.5, 0, 0], ["Cu", "4c", 0.2559, 0, 0.4985], ["Cu", "8f", 0.1261, 0.2489, 0.2496], ["Cu", "8f", 0.379, 0.2481, 0.2489], ["Sb", "2a", 0, 0, 0.4998], ["Sb", "4c", 0.2506, 0, 0.9996], ["As", "2b", 0.5, 0, 0.4979], ["S", "4c", 0.1194, 0, 0.8684], ["S", "4c", 0.1332, 0, 0.37], ["S", "4c", 0.3783, 0, 0.3711], ["S", "4c", 0.3809, 0, 0.8673], ["S", "4d", 0, 0.2384, 0.1327], ["S", "4e", 0.5, 0.2515, 0.1215], ["S", "8f", 0.2521, 0.2392, 0.6321]], "relaxed_in": "r²SCAN", "starting_structure": "a calculated one from the Materials Project"}, "ground_state": {"method": "r²SCAN", "program": "dft", "energy_above_hull_meV_per_atom": 19, "magnetic_order": "none"}, "notes_on_the_results": {"notes": ["The plasma frequency is 0.80 eV along b, 0.75 along a and 0.70 along c, with a root mean square of 0.75.", "The resistivity times λ is 181 × 10⁻¹⁶ Ω m² along b, 199 along a and 210 along c, with a harmonic mean of 196.", "In this method it has few carriers, whose number rests on a slight overlap of the bands, so these figures are only rough."]}, "run_times": {"this_property": ["r²SCAN single point with band energies, 19 runs (32 atoms, 108 k-points): from 92 s (bands at 32 k-points) to 4.6 min (bands at 438 k-points) on 16 vCPUs, summing to 66 min.", "BoltzTraP2, band interpolation and Boltzmann transport, 6 runs (32 atoms, 11 bands): from 2 s (80 irreducible k-points) to 67 s (3,065 irreducible k-points) on 4 vCPUs (AMD EPYC), summing to 89 s.", "Together these used 18 vCPU-hours."]}}